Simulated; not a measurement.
{"formula": "CrB2", "space_group": "P6/mmm", "property": "core-level shift in X-ray photoemission", "of": {"line": "B 1s", "reference": "ZrB₂, in space group 191"}, "method": {"name": "r²SCAN without spin–orbit coupling, with a core electron lifted to the Fermi level on one atom in a supercell of 48 atoms, and the valence electrons relaxed (ΔSCF). Our own script subtracts the reference crystal's result", "program": "VASP 6.6.1", "known_error": "Our only tests on magnets were ten lines of Fe, Co, Ni, NiO, Co₃Sn₂S₂, CuBi₂O₄ and VN (to which r²SCAN gives moments), of which divalent Cu's lay 1.5 eV below the measured one, and the others from 0.7 below to 0.4 above, while in ionic oxides without moments most lines were about 1 eV too high."}, "notes": ["The spins were started in the crystal's antiferromagnetic order. The reference, ZrB₂, is calculated with no moments allowed, so any shift includes what the moments themselves do.", "A positive shift is a higher binding energy than the reference's. The initial-state part is from the level's depth in the ground state, and the screening part is positive where the hole is screened less well than in the reference. Satellites, vibrations and surfaces are left out.", "The level's depth is from the crystal's own cell, and the screening part from two runs of the supercell with the same settings, with the hole and without. There the hole's atom is a species of its own, and the others may have softer PAW files.", "The reference was calculated at its measured structure.", "The remaining notes are on the crystal's structure and ground state.", "A non-collinear magnetic order, of which none was calculated, may be lower.", "r²SCAN can give a metal moments that are too large, or that the real one lacks, and can choose the wrong order."], "caution": "The crystal's structure or ground state is in some doubt; see the notes after the results.", "structure": {"cell": {"a": 2.964, "c": 3.082}, "sites": [["Cr", "1a", 0, 0, 0], ["B", "2d", "1/3", "2/3", 0.5]], "relaxed_in": "r²SCAN", "starting_structure": "a measured one from the Crystallography Open Database"}, "values": {"binding_energy_from_the_fermi_level_eV": 187.83, "binding_energy_shift_eV": -0.07, "initial_state_part_eV": 0.01, "screening_part_eV": -0.08, "counted_from": "the Fermi level", "reference_counted_from": "the Fermi level"}, "ground_state": {"method": "r²SCAN", "program": "our DFT code", "energy_above_hull_meV_per_atom": 0, "magnetic_order": "antiferromagnetic"}, "notes_on_the_results": {"notes": ["The remaining notes are on the crystal's structure and ground state.", "In its magnetic order, a distortion strains the crystal by up to 0.5%, which is averaged out in the structure that is given."]}, "run_times": {"this_property": ["VASP, r²SCAN ground state with its core levels, 2 runs: 29 s (3 atoms, 8,379 k-points) and 86 s (6 atoms, 1,848 k-points, spin-polarised) on 16 vCPUs (AMD EPYC).", "VASP, r²SCAN ΔSCF core-level binding energy from a ground state and a core-hole run, 2 runs: 12 min (81 atoms, 48 k-points) and 16 min (48 atoms, 4×4×4 k-mesh, spin-polarised) on 16 vCPUs (AMD EPYC).", "Together these used 8.0 vCPU-hours.", "Its runs, timed or not, include those on its reference."]}}